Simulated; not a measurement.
{"formula": "HfZrCSb", "space_group": "P-3m1", "property": "plasma frequency and Fermi velocity", "method": {"name": "r²SCAN", "program": "The DFT code and BoltzTraP2 26.3.1", "known_error": "In our tests on 28 metals, its plasma frequencies missed the measured ones by 13% in the median and were mostly too high, most of all in the magnets Fe and FeSn, at 1.7 and 2.6 times the measured."}, "notes": ["BoltzTraP2 interpolated the bands from 3626 irreducible k-points. The sums over the Fermi surface are at 300 K, without spin–orbit coupling. The plasma frequency is Drude's, unscreened. All electrons are taken to have one mean free path λ, which isn't calculated. Correlations that make electrons heavier are left out."], "values": {"plasma_frequency_eV": 4.99, "rms_fermi_velocity_1e5_m_per_s": 6.09, "resistivity_times_mean_free_path_1e-16_ohm_m2": 12.5, "lowest_plasma_frequency_eV": 4.06, "highest_plasma_frequency_eV": 5.4, "resistivity_times_mean_free_path_along_best_axis_1e-16_ohm_m2": 10.6, "resistivity_times_mean_free_path_along_worst_axis_1e-16_ohm_m2": 19.3}, "structure": {"cell": {"a": 3.438, "c": 13.818}, "sites": [["Hf", "2d", "1/3", "2/3", 0.0862], ["Zr", "2d", "1/3", "2/3", 0.4115], ["C", "1a", 0, 0, 0], ["C", "1b", 0, 0, 0.5], ["Sb", "2d", "1/3", "2/3", 0.7528]], "relaxed_in": "r²SCAN", "starting_structure": "a calculated one from the Open Quantum Materials Database"}, "ground_state": {"method": "r²SCAN", "program": "dft", "energy_above_hull_meV_per_atom": 83, "magnetic_order": "none"}, "notes_on_the_results": {"notes": ["The plasma frequency is 5.40 eV in the ab plane and 4.06 along c, with a root mean square of 4.99. On their own k-mesh, these sums have 0.45 states per eV and atom at the Fermi level.", "The resistivity times λ is 10.6 × 10⁻¹⁶ Ω m² in the ab plane and 19.3 along c, with a harmonic mean of 12.5."]}, "run_times": {"this_property": ["r²SCAN single point with band energies (8 atoms, 432 k-points, bands at 88 k-points): 30 s on 4 vCPUs (Intel Xeon).", "r²SCAN single point with band energies, 9 runs (8 atoms, 432 k-points): from 6 s (bands at 320 k-points) to 64 s (bands at 1,813 k-points) on 16 vCPUs, summing to 3.6 min.", "BoltzTraP2, band interpolation and Boltzmann transport, 4 runs (8 atoms, 7 bands): from 8 s (88 irreducible k-points) to 17 s (1,320 irreducible k-points) on 4 vCPUs (AMD EPYC), summing to 44 s.", "BoltzTraP2, band interpolation and Boltzmann transport (8 atoms, 7 bands, 3,626 irreducible k-points): 58 s on 32 vCPUs (AMD EPYC).", "Together these used 93 vCPU-minutes."]}}